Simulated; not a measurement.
{"material": "amorphous SiO₂/largely crystalline HfO₂ with an oxide layer of 75% Cs and 25% Pb", "family": "dipole layers between amorphous silica and largely crystalline hafnia", "design": {"dopant": "Cs", "codopant": "Pb", "share": 25}, "added_cations_1e14_per_cm2": {"Cs": 5.44, "Pb": 1.81}, "method": "Learned potentials made this structure. NEP89 quenched the two films, and PET-MAD relaxed them, and then, with every mass set to 25 u, melted the middle of the stack at 5000 K, held it at 3200 K for 4.5 ps, cooled it to 1400 K in 9 ps and then to 100 K, and relaxed it. r²SCAN at 500 eV (PAW, Γ point, dipole correction) then relaxed it for up to 12 steps, towards 0.12 eV/Å. Atoms tagged 0 stayed where the potentials put them, and those tagged 2 moved as one body. The undoped stacks' and crystalline oxides' values were calculated beforehand in the DFT code, with the same PAW files. A threshold shift is the vacuum step of a blank, which is the same stack with a layer of HfO₂, less this stack's.", "check_against_measurements": "This method missed its check: for six elements, differences between mean shifts were 0.32 V off, where 0.25 was allowed and predicting no change gives 0.44. That supports a large change's direction, and not its size. The other quantities are unchecked. No measured shift was compared for Cs. No measured shift was compared for Pb.", "limits": "There is no silicon channel, gate metal or fixed charge, and the layer was put at the interface by hand. The potentials have no explicit long-range electrostatics. PET-MAD's energies favour large dipoles more than r²SCAN's do, so it probably exaggerates differences between layers. The slab's free faces can set its gap. The melt's height is fixed by an assumed volume for each oxide, which the added thickness mostly repeats.", "note": "This is one small glass. Its step scatters from glass to glass by 0.6 to 1.2 V, depending on the layer, so only the mean of many is a prediction. A state's shares are as the DFT code divides it among the atoms, and another division would give other shares.", "zero_of_the_shifts": "The blank only adds HfO₂ to HfO₂, which should shift nothing, yet its vacuum step lies 0.26 ± 0.05 V from that of the stack with no layer, for an unknown cause. So the zero of these shifts is unsure by about that much, and those from the blank were mostly more negative than the measured ones.", "threshold_shift_of_all_cells_V": {"mean": -2.036, "standard_error": 0.105, "cells": 127, "mean_from_the_stack_with_no_layer": -1.767}, "r2SCAN": {"vacuum_step_hafnia_less_silica_eV": 2.215, "slab_gap_eV": 2.151, "highest_filled_state_shares": {"O": 0.8, "Si": 0.0, "Hf": 0.04, "Cs": 0.01, "Pb": 0.15}, "lowest_empty_state_shares": {"O": 0.69, "Si": 0.29, "Hf": 0.0, "Cs": 0.02, "Pb": 0.0}, "threshold_shift_V": -2.669, "largest_force_left_eV_per_angstrom": 0.081, "dopants": {"Cs": {"effective_coordination_number": 6.62, "oxygen_bond_angstrom": 3.158, "share_of_its_oxygens_on_Si": 0.66, "share_of_its_oxygens_on_Hf": 0.41}, "Pb": {"effective_coordination_number": 4.42, "oxygen_bond_angstrom": 2.432, "share_of_its_oxygens_on_Si": 0.0, "share_of_its_oxygens_on_Hf": 1.0}}, "Si_O_Si_bridges": 46, "oxygens_on_one_Si": 4, "O_O_bonds": 0}, "structure_from_the_learned_potentials": {"cell_angstrom": [10.5, 10.5, 31.0], "elements": "O O Si Si Si O O O Si O O Si O O Si O Si O Si Si O O O O O Si O Si O O O O Si O Si Si O O Si O O O O Si O O O O O O Si O O Si O O O O O O Si O Si O Si Si O O O Si Si O O O O O O O Hf O O Hf O Hf O Hf Hf O Hf O Hf Hf O O Hf O O O Hf O O O O O O Hf O O Hf O O Hf O O Hf O Hf O Hf O Hf Hf Hf O Hf O Hf O O O Hf O O O O O O O O O Hf O O Hf Cs O Cs Cs O O Cs Pb Pb O Cs Cs O", "tags": "1110001110011001101110100001111000000010001001111010111100111110101110002211112111212211122112112221222112211121111121111221221112121211221111121111111111111", "positions_angstrom": [[5.93, 0.448, 11.423], [9.637, 0.883, 10.85], [0.947, 6.55, 11.258], [5.177, 0.056, 7.157], [10.236, 8.836, 7.543], [8.065, 0.122, 8.856], [3.096, 3.61, 12.548], [3.956, 9.353, 10.7], [6.112, 0.966, 13.008], [1.141, 4.42, 7.937], [4.697, 5.555, 5.977], [1.529, 3.908, 12.995], [7.614, 1.056, 13.405], [2.021, 5.082, 5.572], [1.091, 3.98, 6.37], [2.103, 7.591, 11.752], [3.87, 9.846, 14.672], [6.965, 6.523, 7.12], [9.105, 10.09, 9.972], [4.787, 4.838, 9.738], [1.097, 6.375, 9.66], [5.476, 10.496, 8.72], [8.178, 6.749, 9.568], [4.266, 1.364, 6.758], [8.49, 2.088, 7.128], [3.159, 6.142, 6.102], [2.283, 10.496, 5.787], [4.873, 0.141, 10.244], [1.05, 5.112, 11.968], [1.234, 2.563, 10.157], [5.26, 6.228, 10.427], [9.384, 10.019, 6.747], [2.674, 8.983, 6.3], [4.204, 9.258, 6.878], [2.622, 1.268, 6.77], [8.585, 3.684, 6.784], [8.774, 4.814, 7.964], [2.877, 6.382, 7.69], [2.336, 1.371, 9.864], [6.706, 0.15, 6.551], [2.934, 7.616, 5.419], [1.292, 8.655, 7.132], [1.658, 0.405, 11.043], [8.154, 0.487, 7.278], [1.854, 2.555, 6.192], [8.356, 9.049, 10.966], [3.185, 4.723, 9.643], [5.228, 0.031, 14.046], [5.205, 3.67, 10.783], [9.471, 7.399, 7.35], [4.691, 3.685, 12.349], [7.084, 4.106, 6.193], [7.255, 6.875, 12.026], [0.544, 1.583, 11.307], [5.397, 2.473, 13.106], [4.69, 7.658, 12.523], [10.009, 3.853, 5.937], [5.543, 4.683, 8.34], [2.993, 9.468, 13.299], [9.918, 7.058, 11.586], [8.432, 7.433, 11.017], [5.352, 5.124, 12.852], [3.411, 8.561, 12.025], [2.164, 1.002, 8.33], [5.65, 6.49, 11.988], [2.068, 5.464, 8.753], [0.552, 2.53, 12.618], [3.894, 1.455, 10.191], [1.292, 4.296, 14.48], [8.352, 6.4, 7.983], [6.032, 5.204, 6.867], [10.206, 9.215, 9.124], [9.501, 3.337, 23.937], [1.996, 10.198, 23.318], [9.729, 1.604, 21.975], [8.057, 9.157, 22.012], [9.261, 6.678, 16.995], [2.761, 5.251, 21.63], [3.438, 8.598, 23.767], [8.638, 0.109, 19.983], [9.217, 2.749, 19.206], [4.468, 7.643, 17.306], [10.08, 8.681, 25.581], [6.028, 3.857, 22.731], [2.026, 1.603, 25.243], [3.207, 1.561, 23.58], [2.149, 0.208, 17.479], [5.074, 5.619, 22.913], [7.65, 6.376, 18.006], [4.255, 3.38, 23.733], [8.813, 1.418, 23.732], [3.882, 9.118, 19.925], [8.216, 5.679, 19.904], [6.937, 4.754, 24.477], [6.083, 10.28, 22.742], [4.622, 7.253, 19.545], [9.892, 7.031, 23.696], [7.339, 7.744, 25.508], [6.063, 6.618, 24.556], [10.248, 8.067, 20.987], [10.006, 10.172, 23.442], [1.631, 3.553, 23.443], [2.107, 8.649, 25.397], [6.702, 1.808, 22.882], [7.072, 4.433, 18.042], [0.752, 6.924, 25.157], [1.85, 6.813, 23.458], [3.488, 1.691, 21.634], [8.348, 7.319, 21.061], [2.709, 8.758, 18.18], [2.019, 5.028, 25.466], [4.406, 2.14, 19.967], [0.331, 9.865, 17.1], [5.346, 9.337, 18.153], [6.894, 10.296, 18.973], [6.223, 6.939, 16.769], [8.846, 5.241, 23.698], [1.733, 6.296, 19.604], [7.532, 3.666, 19.822], [6.336, 1.78, 19.303], [9.815, 0.962, 18.438], [3.15, 5.174, 23.757], [0.638, 3.386, 25.137], [7.875, 4.149, 21.964], [8.509, 8.541, 24.103], [10.022, 1.421, 25.425], [3.565, 5.486, 19.64], [10.259, 5.412, 21.893], [4.114, 8.462, 15.458], [7.506, 10.334, 24.101], [1.268, 6.697, 21.506], [10.042, 5.212, 25.478], [8.103, 0.393, 17.479], [5.523, 8.389, 23.319], [7.608, 6.821, 22.958], [2.966, 8.373, 21.614], [4.068, 6.764, 24.818], [4.434, 0.022, 24.004], [3.06, 0.336, 15.663], [3.397, 3.557, 19.069], [10.004, 10.188, 21.321], [5.505, 10.1, 20.767], [0.962, 1.793, 17.554], [0.814, 10.271, 25.031], [8.205, 3.536, 10.934], [7.661, 8.131, 19.321], [7.725, 9.008, 15.193], [0.874, 4.51, 17.393], [0.679, 0.082, 19.761], [5.518, 3.845, 20.711], [4.868, 3.595, 16.272], [0.232, 8.016, 18.374], [0.627, 3.334, 21.259], [3.474, 0.589, 19.021], [1.1, 7.341, 14.876], [9.217, 2.467, 15.214], [3.568, 5.893, 17.594]]}, "structure_after_r2SCAN": {"cell_angstrom": [10.5, 10.5, 31.0], "elements": "O O Si Si Si O O O Si O O Si O O Si O Si O Si Si O O O O O Si O Si O O O O Si O Si Si O O Si O O O O Si O O O O O O Si O O Si O O O O O O Si O Si O Si Si O O O Si Si O O O O O O O Hf O O Hf O Hf O Hf Hf O Hf O Hf Hf O O Hf O O O Hf O O O O O O Hf O O Hf O O Hf O O Hf O Hf O Hf O Hf Hf Hf O Hf O Hf O O O Hf O O O O O O O O O Hf O O Hf Cs O Cs Cs O O Cs Pb Pb O Cs Cs O", "tags": "1110001110011001101110100001111000000010001001111010111100111110101110002211112111212211122112112221222112211121111121111221221112121211221111121111111111111", "positions_angstrom": [[6.058, 0.509, 11.316], [9.663, 0.895, 10.815], [0.982, 6.592, 11.297], [5.177, 0.056, 7.157], [10.236, 8.836, 7.543], [8.065, 0.122, 8.856], [3.116, 3.59, 12.473], [4.017, 9.367, 10.694], [6.315, 1.015, 12.9], [1.141, 4.42, 7.937], [4.697, 5.555, 5.977], [1.577, 3.9, 13.002], [7.806, 1.373, 13.183], [2.021, 5.082, 5.572], [1.091, 3.98, 6.37], [2.095, 7.701, 11.756], [4.289, 9.826, 14.602], [6.965, 6.523, 7.12], [9.107, 10.1, 9.977], [4.795, 4.8, 9.743], [1.141, 6.377, 9.693], [5.476, 10.496, 8.72], [8.176, 6.779, 9.549], [4.266, 1.364, 6.758], [8.49, 2.088, 7.128], [3.159, 6.142, 6.102], [2.283, 10.496, 5.787], [4.916, 0.165, 10.249], [1.113, 5.169, 12.023], [1.25, 2.561, 10.128], [5.257, 6.193, 10.418], [9.384, 10.019, 6.747], [2.674, 8.983, 6.3], [4.204, 9.258, 6.878], [2.622, 1.268, 6.77], [8.585, 3.684, 6.784], [8.774, 4.814, 7.964], [2.877, 6.382, 7.69], [2.353, 1.371, 9.871], [6.706, 0.15, 6.551], [2.934, 7.616, 5.419], [1.292, 8.655, 7.132], [1.677, 0.422, 11.056], [8.154, 0.487, 7.278], [1.854, 2.555, 6.192], [8.369, 9.053, 10.97], [3.195, 4.684, 9.595], [5.652, -0.107, 13.87], [5.229, 3.628, 10.76], [9.471, 7.399, 7.35], [4.713, 3.632, 12.328], [7.084, 4.106, 6.193], [7.257, 6.855, 11.99], [0.555, 1.602, 11.298], [5.383, 2.396, 13.065], [4.671, 7.59, 12.485], [10.009, 3.853, 5.937], [5.543, 4.683, 8.34], [3.236, 9.555, 13.305], [9.925, 7.052, 11.563], [8.44, 7.435, 11.013], [5.391, 5.072, 12.828], [3.465, 8.597, 12.035], [2.164, 1.002, 8.33], [5.658, 6.449, 11.978], [2.068, 5.464, 8.753], [0.565, 2.574, 12.579], [3.913, 1.459, 10.172], [1.388, 4.233, 14.497], [8.352, 6.4, 7.983], [6.032, 5.204, 6.867], [10.206, 9.215, 9.124], [10.424, 3.25, 23.759], [2.918, 10.111, 23.14], [10.596, 1.502, 21.754], [8.908, 9.099, 21.809], [9.827, 6.634, 16.713], [3.599, 5.195, 21.43], [4.361, 8.511, 23.589], [9.364, 0.063, 19.775], [9.82, 2.677, 18.813], [5.121, 7.617, 17.116], [11.003, 8.595, 25.404], [6.946, 3.764, 22.586], [2.949, 1.516, 25.065], [4.13, 1.475, 23.402], [2.826, 0.18, 17.461], [5.984, 5.536, 22.72], [8.277, 6.417, 17.793], [5.178, 3.293, 23.555], [9.736, 1.332, 23.554], [4.676, 9.076, 19.778], [9.104, 5.643, 19.611], [7.86, 4.667, 24.3], [7.003, 10.195, 22.57], [5.399, 7.186, 19.298], [10.815, 6.945, 23.518], [8.262, 7.658, 25.33], [6.986, 6.531, 24.379], [10.998, 7.936, 20.794], [10.929, 10.086, 23.264], [2.554, 3.467, 23.266], [3.03, 8.563, 25.219], [7.61, 1.719, 22.699], [7.641, 4.482, 17.882], [1.675, 6.837, 24.979], [2.772, 6.727, 23.28], [4.21, 1.691, 21.456], [9.072, 7.237, 20.839], [3.399, 8.699, 18.082], [2.942, 4.942, 25.288], [5.175, 2.124, 19.811], [1.027, 9.831, 16.93], [6.041, 9.306, 17.952], [7.592, 10.268, 18.772], [6.868, 6.971, 16.49], [9.769, 5.155, 23.52], [2.461, 6.273, 19.476], [8.292, 3.675, 19.616], [7.026, 1.722, 19.003], [10.497, 0.847, 18.213], [4.072, 5.088, 23.58], [1.561, 3.299, 24.96], [8.74, 4.12, 21.713], [9.432, 8.454, 23.925], [10.945, 1.334, 25.247], [4.284, 5.482, 19.45], [11.167, 5.227, 21.781], [4.531, 8.41, 15.302], [8.428, 10.248, 23.923], [2.038, 6.612, 21.405], [10.965, 5.125, 25.3], [8.79, 0.296, 17.237], [6.446, 8.303, 23.142], [8.52, 6.75, 22.778], [3.833, 8.301, 21.444], [4.991, 6.678, 24.64], [5.357, -0.065, 23.827], [3.696, 0.4, 15.625], [4.189, 3.544, 18.897], [10.747, 10.09, 21.116], [6.311, 10.046, 20.6], [1.685, 1.771, 17.528], [1.737, 10.184, 24.853], [8.292, 3.66, 11.465], [8.335, 8.085, 19.146], [8.436, 9.06, 14.997], [1.386, 4.443, 17.471], [1.412, -0.126, 19.509], [6.369, 3.694, 20.584], [5.256, 3.512, 16.194], [1.032, 7.977, 18.273], [1.613, 3.216, 21.149], [4.21, 0.533, 18.94], [1.684, 7.153, 14.959], [9.105, 2.926, 15.586], [4.18, 5.89, 17.38]]}, "run_times": ["melt and quench of 2 cells with the learned potential PET-MAD, 64 runs (157 atoms): 2,016 to 4,639 s each on 4 vCPUs (AMD EPYC, Intel Xeon).", "r²SCAN relaxation, 127 runs (157 atoms): 111 to 1,214 s each on 16 vCPUs (AMD EPYC, Intel Xeon).", "HSE06 single point, 4 runs (157 atoms): 427 to 659 s each on 16 vCPUs (AMD EPYC)."]}